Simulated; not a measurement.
{"formula": "Rb3TlZn2F8", "space_group": "P-3m1", "property": "band gap", "method": {"name": "HSE06, without phonons or spin–orbit coupling, but for the values that name the coupling", "program": "dft"}, "notes": ["The change that spin–orbit coupling makes to the gap is from HSE06 made self-consistent with it.", "In our tests on five halides of Tl or Pb, HSE06's gap with the coupling was 0.4 to 1.0 eV narrower than the measured one."], "values": {"band_gap_eV": 5.22, "gap_type": "indirect", "valence_top_at": "K", "conduction_bottom_at": "A", "least_direct_gap_eV": 5.5, "least_direct_gap_at": "M", "band_gap_with_spin_orbit_eV": 5.14, "least_direct_gap_with_spin_orbit_eV": 5.36}, "structure": {"cell": {"a": 6.309, "c": 8.167}, "sites": [["Rb", "1a", 0, 0, 0], ["Rb", "2d", "1/3", "2/3", 0.3594], ["Tl", "1b", 0, 0, 0.5], ["Zn", "2d", "1/3", "2/3", 0.818], ["F", "2d", "1/3", "2/3", 0.0443], ["F", "6i", 0.177, 0.823, 0.7143]], "relaxed_in": "r²SCAN", "starting_structure": "a calculated one from the Alexandria database"}, "ground_state": {"method": "r²SCAN", "program": "dft", "energy_above_hull_meV_per_atom": 114, "band_gap_eV": 4.36, "band_gap_with_spin_orbit_eV": 4.27, "magnetic_order": "none"}, "notes_on_the_results": {"on_the_method": {"known_error": "In our tests on ten ionic halides to which it gave 4 to 6 eV, HSE06 was 1.1 to 2.6 eV narrower than the measured band gap."}}, "run_times": {"this_property": ["HSE06 single point with band energies, 2 runs (14 atoms, 18 k-points): 13 s (bands at 1 k-point) and 20 s (bands at 2 k-points) on 16 vCPUs (Intel Xeon).", "HSE06+SOC single point with band energies (14 atoms, 18 k-points, bands at 1 k-point): 82 s on 16 vCPUs (Intel Xeon).", "Together these used 31 vCPU-minutes."]}}